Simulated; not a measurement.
{"formula": "La3Cu2Sn4", "space_group": "C2/m", "property": "Bader charges", "method": {"name": "r²SCAN, with Bader's analysis of the density", "program": "our DFT code", "known_error": "In our tests on over 100 crystals, our DFT code's and VASP's mean charges of an element differed by 0.01 e in the median, and by about 0.3 e at most, in perchlorates, where our DFT code's match a calculation with all the electrons."}, "notes": ["Sites are numbered by element in the order of the structure's list, and are given only where an element's atoms differ by 0.05 e or more.", "A Bader charge is not an oxidation state: in a salt it's usually smaller, and in an alloy it also counts how the atoms share the space.", "Our own script averages the atoms' charges, and gives any maximum of the density on a bond between two like atoms of a non-metal or metalloid to those atoms.", "Electrons between the atoms, as in an electride, count as an atom's unless the density has a maximum there.", "The values leave out spin–orbit coupling."], "caution": "The crystal's structure or ground state is in some doubt; see the notes after the results.", "values": {"mean_charges_e": {"La": 1.39, "Cu": -0.39, "Sn": -0.85}, "charges_of_unlike_sites_e": {"Sn1": -0.8, "Sn2": -0.91}, "mean_basin_volumes_Å3": {"La": 24.4, "Cu": 18.0, "Sn": 31.1}}, "structure": {"cell": {"a": 11.571, "b": 4.662, "c": 8.979, "beta": 105.07}, "sites": [["La", "2a", 0, 0, 0], ["La", "4i", 0.367, 0, 0.3142], ["Cu", "4i", 0.3186, 0, 0.6414], ["Sn", "4i", 0.0882, 0, 0.3986], ["Sn", "4i", 0.2923, 0, 0.925]], "relaxed_in": "r²SCAN", "starting_structure": "a calculated one from the Alexandria database"}, "ground_state": {"method": "r²SCAN", "program": "our DFT code", "energy_above_hull_meV_per_atom": 23, "magnetic_order": "none"}, "notes_on_the_results": {"notes": ["The remaining notes are on the crystal's structure and ground state.", "Started from a learned potential's guess instead, DFT relaxes the crystal into another form, with space group C2/m and 26.74 Å³ per atom, which is 23 meV per atom lower.", "The crystal lies 23 meV per atom above another structure of this formula, one from Alexandria in space group C2/m too but with its atoms arranged differently."]}, "run_times": {"this_property": ["Our DFT code, r²SCAN single point with Bader charges (9 atoms, 450 k-points): 19 s on 16 vCPUs (AMD EPYC)."]}}